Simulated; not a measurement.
{"formula": "Cr2Pt9Ga", "space_group": "P4/mmm", "property": "magnetic ground state among collinear orders", "method": {"name": "r²SCAN", "program": "dft", "known_error": "On metals of V to Ni other than oxides and halides in our tests, it told rightly whether a magnet has a net moment or is an antiferromagnet in 82 of 96, made strong magnets' net moments 14% too large on average, and gave moments to 13 of 22 that have no magnetic order. Its competing phases and elements may have used any of our builds. Put on one zero, their energies agreed within 0.13 meV per atom in nine of ten, but about one magnetic run in fifty ended in another state."}, "notes": ["The moments are spins alone, and a site's is that within a sphere whose radius is about 0.4 of its atom's shortest bond.", "A label such as Pt1 counts that element's sites, in the structure's order.", "The values with spin–orbit coupling rest on a further run, with no atom moved and the spins started along c. All the others leave it out.", "The polarisation is averaged over about 0.1 eV.", "Moments that are too large can reverse the polarisation's sign, as they do in iron.", "r²SCAN puts the magnetic metals Cr, Fe and Co too low in energy beside many of their compounds, so one that has been made can seem unstable, most of all where that element is among its competing phases.", "In our tests r²SCAN made most magnetic metals' net moments too large, a few by over half. A weak moment can be several times too large, and even a large one may not be real."], "caution": "Some of these results are doubtful; see the notes after them.", "values": {"magnetic_order": "ferromagnetic", "kind_of_order_is_decided_in_this_method": true, "net_moment_μB_per_formula_unit": 5.94, "magnetisation_T": 0.39, "site_moments_μB": {"Cr": 3.09, "Pt1": -0.08, "Pt2": -0.03, "Pt4": -0.05}, "spin_polarisation_at_fermi_level_percent": 40, "with_spin_orbit": {"sizes_of_spin_moments_μB": {"Cr": 3.09}, "net_spin_moment_μB_per_formula_unit": 6.08}, "without_it_on_the_same_k_points": {"sizes_of_spin_moments_μB": {"Cr": 3.11}, "net_spin_moment_μB_per_formula_unit": 6.18}, "list_of_orders": [{"order": "parallel spins", "energy_meV_per_magnetic_atom": 0}, {"order": "spins opposed in none of the Cr–Cr pairs at 3.85 Å, none at 3.90 Å and all at 7.86 Å", "energy_meV_per_magnetic_atom": 9.5}, {"order": "spins opposed in none of the Cr–Cr pairs at 3.85 Å, 1/4 at 3.90 Å and none at 7.86 Å", "energy_meV_per_magnetic_atom": 16.2}, {"order": "spins opposed in all of the Cr–Cr pairs at 3.85 Å, all at 3.90 Å and none at 7.86 Å", "energy_meV_per_magnetic_atom": 36}]}, "structure": {"cell": {"a": 3.9, "c": 11.71}, "sites": [["Cr", "2g", 0, 0, 0.3354], ["Pt", "1c", 0.5, 0.5, 0], ["Pt", "2e", 0, 0.5, 0.5], ["Pt", "2h", 0.5, 0.5, 0.3328], ["Pt", "4i", 0, 0.5, 0.1675], ["Ga", "1a", 0, 0, 0]], "relaxed_in": "r²SCAN", "starting_structure": "a calculated one from the Alexandria database"}, "ground_state": {"method": "r²SCAN", "program": "dft", "energy_above_hull_meV_per_atom": 6}, "notes_on_the_results": {"notes": ["By their coarse meshes of k-points, the list's energies can be several meV off.", "This is the lowest state found from 13 collinear starts. The list's distances and energies, per Cr, are from rougher runs with fewer k-points, on the structure relaxed from parallel spins. With the full k-points, and relaxed only where that promised a gain, the best other state lies 11.2 meV per Cr higher. The list leaves out further states, from +40 up."]}}